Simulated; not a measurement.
{"formula": "Cs3RbK2F6", "space_group": "C2/m", "property": "band gap", "method": {"name": "HSE06, without phonons or spin–orbit coupling, but for the values that name the coupling", "program": "dft"}, "notes": ["Coordinates of k are in the reciprocal axes of the conventional cell."], "values": {"band_gap_eV": 7.59, "gap_type": "indirect, but nearly direct", "valence_top_at": "zone-boundary point k = (0, 1, 0)", "conduction_bottom_at": "Γ", "least_direct_gap_eV": 7.61, "least_direct_gap_at": "Γ", "band_gap_with_spin_orbit_eV": 7.58}, "structure": {"cell": {"a": 6.99, "b": 12.104, "c": 7.032, "beta": 109.35}, "sites": [["Cs", "2a", 0, 0, 0], ["Cs", "4g", 0, 0.3346, 0], ["Rb", "2d", 0, 0.5, 0.5], ["K", "4h", 0, 0.1668, 0.5], ["F", "4i", 0.2306, 0, 0.7222], ["F", "8j", 0.2464, 0.3282, 0.7243]], "relaxed_in": "r²SCAN", "starting_structure": "a calculated one from the Alexandria database"}, "ground_state": {"method": "r²SCAN", "program": "dft", "energy_above_hull_meV_per_atom": 18, "band_gap_eV": 6.41, "magnetic_order": "none"}, "notes_on_the_results": {"notes": ["The gap with spin–orbit coupling is HSE06's, less the 0.01 eV that the coupling takes from the gap in r²SCAN on this structure."], "on_the_method": {"known_error": "In our tests on 19 halides to which it gave over 6 eV, HSE06 was 2 eV narrower than the measured gap on average."}}, "run_times": {"this_property": ["HSE06 single point with band energies (12 atoms, 3×3×3 k-mesh, bands at 7 k-points): 7 s on 16 vCPUs (AMD EPYC).", "r²SCAN+SOC single point with band energies (12 atoms, 32 k-points, with a search for the band edges over many further k-points): 11 s on 16 vCPUs (AMD EPYC).", "Together these used 4.8 vCPU-minutes.", "Of these, the runs added for a study of the band edges with spin–orbit coupling (methods run: r²SCAN+SOC) used 2.9 vCPU-minutes.", "A calculation may also rest on runs that weren't added for it."]}}